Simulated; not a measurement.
{"formula": "CsB9H14", "space_group": "P-1", "property": "relaxed structure and formation energy", "method": {"name": "r²SCAN", "program": "dft", "known_error": "On compounds other than oxides and halides in our tests, it missed measured formation enthalpies by 0.06 eV per atom and volumes by 1.6% on average. Its competing phases and elements may have used any of our builds. Put on one zero, their energies agreed within 0.13 meV per atom in nine of ten, but about one magnetic run in fifty ended in another state."}, "notes": ["The hull is built from a list of measured and predicted phases of these elements, in the same method. Most of those were relaxed by a learned potential and then loosely by DFT, which in a few left the potential's cell as it was.", "The formation energy leaves out zero-point energy, which matters with so much hydrogen.", "A label such as B1 counts that element's sites, in the structure's order.", "The formation energy is relative to bcc Cs, α-rhombohedral B and H₂ molecules.", "Our list of phases has no other structure of this formula, so none was compared.", "The gap in r²SCAN is typically 20 to 30% too narrow, by our tests."], "structure": {"cell": {"a": 5.712, "b": 8.793, "c": 9.81, "alpha": 87.49, "beta": 83.44, "gamma": 81.67}, "sites": [["Cs", "2i", 0.0881, 0.2812, 0.2849], ["B", "2i", 0.1123, 0.1408, 0.7716], ["B", "2i", 0.139, 0.3151, 0.8522], ["B", "2i", 0.177, 0.3044, 0.6692], ["B", "2i", 0.2567, 0.1296, 0.9186], ["B", "2i", 0.2837, 0.1141, 0.6152], ["B", "2i", 0.3504, 0.9953, 0.7702], ["B", "2i", 0.3822, 0.3849, 0.7528], ["B", "2i", 0.4063, 0.296, 0.9178], ["B", "2i", 0.466, 0.2753, 0.5812], ["H", "2i", 0.0308, 0.6054, 0.0945], ["H", "2i", 0.0344, 0.3855, 0.6085], ["H", "2i", 0.079, 0.9007, 0.2208], ["H", "2i", 0.18, 0.0815, 0.0273], ["H", "2i", 0.1987, 0.0683, 0.5218], ["H", "2i", 0.2951, 0.8683, 0.7857], ["H", "2i", 0.3378, 0.7326, 0.3824], ["H", "2i", 0.4171, 0.5154, 0.7405], ["H", "2i", 0.4299, 0.6882, 0.183], ["H", "2i", 0.4506, 0.3592, 0.0142], ["H", "2i", 0.4403, 0.0029, 0.2319], ["H", "2i", 0.4612, 0.3362, 0.4698], ["H", "2i", 0.482, 0.1474, 0.9281], ["H", "2i", 0.4918, 0.8812, 0.4193]], "relaxed_in": "r²SCAN", "before_relaxation": {"source": "a calculated one from the Materials Project", "space_group": "P-1", "cell": {"a": 5.883, "b": 8.851, "c": 10.104, "alpha": 87.66, "beta": 82.44, "gamma": 81.49}, "sites": [["Cs", "2i", 0.0837, 0.2713, 0.2922], ["B", "2i", 0.1148, 0.1467, 0.7736], ["B", "2i", 0.1445, 0.3205, 0.8504], ["B", "2i", 0.1858, 0.3069, 0.6724], ["B", "2i", 0.2521, 0.1354, 0.9165], ["B", "2i", 0.2848, 0.1159, 0.6208], ["B", "2i", 0.3434, 0.9991, 0.7725], ["B", "2i", 0.3876, 0.3842, 0.7527], ["B", "2i", 0.4027, 0.2984, 0.9143], ["B", "2i", 0.4687, 0.2725, 0.5863], ["H", "2i", 0.0202, 0.597, 0.0978], ["H", "2i", 0.0503, 0.3896, 0.6129], ["H", "2i", 0.0741, 0.892, 0.2174], ["H", "2i", 0.1715, 0.0898, 0.023], ["H", "2i", 0.2012, 0.0703, 0.5304], ["H", "2i", 0.2861, 0.8733, 0.7887], ["H", "2i", 0.3398, 0.7391, 0.3782], ["H", "2i", 0.4268, 0.5134, 0.739], ["H", "2i", 0.4325, 0.6902, 0.1842], ["H", "2i", 0.445, 0.3618, 0.0082], ["H", "2i", 0.4508, 0.0022, 0.2308], ["H", "2i", 0.4698, 0.3324, 0.477], ["H", "2i", 0.4725, 0.1491, 0.9257], ["H", "2i", 0.4943, 0.884, 0.415]]}}, "values": {"formation_energy_eV_per_atom": -0.19, "energy_above_hull_meV_per_atom": 71, "cohesive_energy_eV_per_atom": 3.9, "band_gap_eV": 4.06, "gap_is_direct": false, "least_direct_gap_eV": 4.09, "density_g_per_cm3": 1.68, "volume_Å3_per_atom": 10.09, "magnetic_order": "none", "dimensions_of_bonding": 3, "is_polar": false, "nearest_neighbours_Å": {"B–H": 1.19, "Cs–H": 2.87}, "neighbours": {"Cs": "13 H at 2.87 to 3.58 Å", "B1, B2 and B3": "1 H at 1.19 to 1.20 Å and 5 B at 1.71 to 1.80 Å", "B4 and B7": "2 H (1 at 1.19 and 1 at 1.33 to 1.37 Å) (104 to 107° apart) and 4 B at 1.73 to 1.95 Å", "B5": "2 H at 1.19 and 1.29 Å (110° apart) and 4 B at 1.73 to 1.87 Å", "B6": "2 H at 1.20 Å (113° apart) and 3 B (1 at 1.73, 1 at 1.85 and 1 at 1.89 Å)", "B8": "3 H (1 at 1.19, 1 at 1.30 and 1 at 1.32 Å) and 3 B (1 at 1.71, 1 at 1.78 and 1 at 1.80 Å)", "B9": "3 H (1 at 1.20, 1 at 1.21 and 1 at 1.36 Å) and 3 B (1 at 1.76, 1 at 1.87 and 1 at 1.95 Å)", "H1, H4, H5, H10 and H12": "1 B at 1.19 to 1.20 Å and 1 Cs at 2.99 to 3.33 Å", "H2 and H8": "1 B at 1.19 to 1.20 Å and 2 Cs at 3.11 to 3.54 Å", "H3 and H7": "1 B at 1.19 to 1.21 Å", "H6 and H11": "1 B at 1.20 Å and 1 Cs at 2.87 to 2.96 Å", "H9, H13 and H14": "2 B at 1.29 to 1.37 Å (83 to 90° apart)"}, "shortest_distances_of_other_pairs_Å": {"Cs–B": 3.72}, "lowest_mixture_of_other_formulas": [{"formula": "Cs2B12H12", "space_group": "Fm-3", "share_of_atoms": 0.542, "formation_energy_eV_per_atom": -0.427, "structure_is_from": "the Materials Project"}, {"formula": "B14H16", "space_group": "C2/c", "share_of_atoms": 0.268, "formation_energy_eV_per_atom": -0.108, "structure_is_by_analogy": true}, {"formula": "H2", "share_of_atoms": 0.191}], "energy_above_that_mixture_meV_per_atom": 71}, "measured": ["Measured: volume 10.08 Å³/atom (diffraction)."], "notes_on_the_results": {"notes": ["DFT reaches this structure both by itself and after a learned potential has taken the relaxation's first steps. No distortion of lower symmetry was looked for, except any that an order of spins or orbitals brings, so the crystal may be unstable against one.", "Through its 1 to 3 H, each B shares corners with 0 to 2 B (B–H–B 83 to 90°). That count leaves out Cs.", "The relaxed crystal is itself among the listed phases, one from the Materials Project, and the Materials Project or the COD lists a sample in its space group.", "No moments survive from a start with parallel spins.", "The band gap is indirect, from a point near k = (0.46, −0.07, 0.56) to the zone-boundary point k = (0.5, 0.5, 0). The least direct gap lies at the zone-boundary point k = (0.5, 0.5, 0). Here k is in the reciprocal axes of the conventional cell."]}, "run_times": {"relaxation_and_ground_state": ["The learned potential PET-MAD, first guess at the structure, which DFT may not use (48 atoms): 24 s on 4 vCPUs (AMD EPYC).", "r²SCAN single point, 3 runs (48 atoms): from 7 s (20 k-points, spin-polarised) to 14 s (24 k-points, spin-polarised) on 16 vCPUs (AMD EPYC), summing to 33 s.", "r²SCAN relaxation, 2 runs (48 atoms): 10 s (12 k-points, 8 steps) and 17 s (24 k-points, 12 steps) on 16 vCPUs (AMD EPYC).", "r²SCAN single point with band energies, 3 runs (48 atoms, 24 k-points): from 10 s (bands at 30 k-points) to 15 s (bands at 92 k-points) on 16 vCPUs (AMD EPYC), summing to 39 s.", "Together these used 28 vCPU-minutes."]}}